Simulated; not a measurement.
{"formula": "Tl3Pb2US6", "space_group": "C2/m", "property": "band gap", "method": {"name": "HSE06, without phonons or spin–orbit coupling", "program": "dft", "known_error": "We have no test on such magnets, and in our tests on four magnetic dioxides of actinides HSE06 missed the measured gap by 0.3 eV on average."}, "notes": ["Whether the gap is direct is judged in the zone of the magnetic cell, which is twice as large as the crystal's primitive cell and folds its bands.", "Spin–orbit coupling, which is left out, splits a partly filled f shell, and may change this gap markedly.", "The remaining notes are on the crystal's structure and ground state.", "A partly filled 5f shell has several states in r²SCAN, and a calculation can end in one that is up to 0.1 eV per atom above the lowest, with another gap and another ranking of the magnetic orders.", "The ground state's moments on uranium are the spins alone, without the orbital moments that spin–orbit coupling brings. The real moments on uranium, and their order, may be quite different, or they may vanish.", "r²SCAN puts the filled 5f levels of uranium too high and the empty ones too low, so the real gap may be much wider than r²SCAN's.", "r²SCAN+rVV10 can choose the wrong magnetic order, or give one to a crystal that really has none."], "structure": {"cell": {"a": 7.268, "b": 12.421, "c": 7.608, "beta": 107.89}, "sites": [["Tl", "2a", 0, 0, 0], ["Tl", "4g", 0, 0.328, 0], ["Pb", "4h", 0, 0.166, 0.5], ["U", "2d", 0, 0.5, 0.5], ["S", "4i", 0.2751, 0, 0.7179], ["S", "8j", 0.2175, 0.3498, 0.7047]], "relaxed_in": "r²SCAN+rVV10", "starting_structure": "a calculated one from the Alexandria database"}, "values": {"band_gap_eV": 2.36, "gap_type": "direct", "least_direct_gap_eV": 2.36, "band_gap_with_spin_orbit_eV": null}, "ground_state": {"method": "r²SCAN+rVV10", "program": "dft", "energy_above_hull_meV_per_atom": 0, "band_gap_eV": 1.49, "band_gap_with_spin_orbit_eV": 1.25, "magnetic_order": "antiferromagnetic"}, "notes_on_the_results": {"notes": ["HSE06 with spin–orbit coupling isn't set up here for magnets. The change that the coupling makes in r²SCAN+rVV10 would leave a gap of 2.12 eV, but what it does to this partly filled shell there needn't hold in HSE06."]}, "run_times": {"this_property": ["HSE06 single point with band energies, 2 runs (24 atoms, 12 k-points, bands at 5 k-points, spin-polarised): 22 to 23 min each on 32 vCPUs (Intel Xeon).", "PBEsol+U single point, 2 runs (24 atoms, 4 k-points, spin-polarised): 30 s to 2.7 min each on 4 vCPUs (Intel Xeon).", "PBEsol+U single point (24 atoms, 4 k-points, spin-polarised): 53 s on 16 vCPUs (Intel Xeon).", "PBEsol+U search for the lowest filling of the orbitals (24 atoms, 4 k-points, spin-polarised, light settings): 1.9 min on 4 vCPUs (Intel Xeon).", "Together these used 25 vCPU-hours."]}}